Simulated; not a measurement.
{"formula": "CeB6", "space_group": "Pm-3m", "property": "the elastic constants, and the bulk, shear and Young's moduli", "method": {"name": "small strains, starting from the crystal as relaxed in rev-vdW-DF2", "program": "VASP 6.6.1", "run_in": "rev-vdW-DF2", "as_run": ["VASP strained the relaxed crystal, in rev-vdW-DF2."], "in_general": "The cell is strained slightly along each independent direction, its atoms are relaxed, and the elastic constants are read from the stresses, in the ground state's own method and magnetic order. The moduli are Hill's means for a dense polycrystal at 0 K. They say how a perfect crystal gives at first, and nothing of when it yields or breaks. Our DFT code, VASP or ABINIT gives the forces and stresses, and our own scripts fit the constants to them. Outside our DFT code they also relax the atoms, and they correct VASP's stress for its cutoff."}, "notes": ["VASP strained the relaxed crystal, in rev-vdW-DF2."], "structure": {"cell": {"a": 4.107}, "sites": [["Ce", "1a", 0, 0, 0], ["B", "6f", 0.1982, 0.5, 0.5]], "relaxed_in": "rev-vdW-DF2", "starting_structure": "a measured one from the Crystallography Open Database"}, "values": {"bulk_modulus_in_GPa": 175, "shear_modulus_in_GPa": 124, "Young's_modulus_in_GPa": 300}, "notes_on_the_results": {"notes": ["Elastic constants in GPa (atoms relaxed under strains of about 2%): C₁₁ = 489, C₁₂ = 17.8, C₄₄ = 78.0.", "A polycrystal, by Hill's mean: bulk modulus 175 GPa, shear modulus 124 GPa, Young's modulus 300 GPa, Poisson's ratio 0.21."]}, "run_times": {"this_calculation": ["The learned potential PET-OMat, finite-difference Hessian to precondition DFT's relaxation, 3 runs (7 atoms): 11 s each on 4 vCPUs (AMD EPYC), summing to 33 s.", "VASP, rev-vdW-DF2 relaxation in a fixed cell for the elastic constants, 3 runs (7 atoms, 17×17×17 k-mesh, spin-polarised): from 68 s (2 steps) to 23 min (3 steps) on 16 vCPUs (AMD EPYC), summing to 39 min.", "Together these used 10 vCPU-hours."]}}